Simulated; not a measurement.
{"formula": "CaMnOS", "space_group": "Cmc2_1", "property": "orbital make-up of the electronic states", "method": {"name": "r²SCAN, with Löwdin's projections of the states", "program": "our DFT code", "known_error": "In our tests on 61 crystals, our DFT code and VASP agreed within 0.05 eV on a centre and 1 point on a share nine times in ten, but another choice of orbitals often changes a share by 10 to 60% of itself, and typically moves a centre by 0.1 eV, or by 0.3 for an early metal's d and 0.7 for a metal's p."}, "notes": ["Our DFT code projects the states on free atoms' orbitals, made orthogonal by Löwdin's method, and our own script averages over energy, so counts and shares are approximate.", "A shell's centre is the mean energy of the middle 80% of its filled states, over all its element's atoms, and its marks are the means around their 10% and 90% points. Its count includes its share of the bonds, so a formally empty shell has one too.", "What a shell has below the lowest energy that is counted, as in the 2s bands of N, O and F, is left out, so its count can be short.", "Energies are from the valence-band top, and states are counted down to −12 eV. A shell may have gaps between its marks, so its centre is a mean and needn't be a level. Weight in a distant band can pull a mark far out, and the centre too.", "The shares of the highest filled and the lowest empty state are means over any states that are degenerate with them. Those within 0.3 eV can differ, since a flatter band nearby can outweigh that state.", "The rest of the states lies in shells that aren't named, such as most elements' outer s, or in no orbital, as between the atoms. Most metals' empty p shells aren't projected on, so their neighbours' counts and shares take in part of that weight.", "The empty d shell of Ca is projected on for the shares, and not for the counts.", "The d shell of Ca is wide enough to take in part of the neighbours' states, so its weight in the filled states can be too high.", "The remaining notes are on the crystal's structure and ground state.", "r²SCAN can choose the wrong magnetic order, or give one to a crystal that really has none."], "caution": "The crystal's structure or ground state is in some doubt; see the notes after the results.", "values": {"filled_shells": {"Mn 3d": {"electrons_per_atom": 5.3, "centre_eV": -1.95, "lower_mark_eV": -4.2, "upper_mark_eV": -0.3}, "O 2p": {"electrons_per_atom": 5.3, "centre_eV": -3.54, "lower_mark_eV": -4.7, "upper_mark_eV": -1.0}, "S 3p": {"electrons_per_atom": 5.3, "centre_eV": -2.74, "lower_mark_eV": -4.1, "upper_mark_eV": -0.8}}, "shares_within_0.3_eV_of_the_valence_band_top_percent": {"Mn 3d": 54, "O 2p": 20, "S 3p": 19, "Ca 3d": 3, "the rest": 4}, "shares_within_0.3_eV_of_the_conduction_band_bottom_percent": {"Mn 3d": 52, "Ca 3d": 28, "S 3p": 2, "O 2p": 2, "the rest": 17}, "shares_of_the_highest_filled_state_percent": {"Mn 3d": 54, "O 2p": 23, "S 3p": 17, "Ca 3d": 1, "the rest": 4}, "shares_of_the_lowest_empty_state_percent": {"Mn 3d": 60, "Ca 3d": 27, "O 2p": 1, "the rest": 13}}, "structure": {"cell": {"a": 3.765, "b": 13.369, "c": 5.754}, "sites": [["Ca", "4a", 0, 0.1643, 0], ["Mn", "4a", 0, 0.4408, 0.0922], ["O", "4a", 0, 0.429, 0.4382], ["S", "4a", 0, 0.1675, 0.4936]], "relaxed_in": "r²SCAN", "starting_structure": "a calculated one from the Open Quantum Materials Database"}, "ground_state": {"method": "r²SCAN", "program": "our DFT code", "energy_above_hull_meV_per_atom": 0, "magnetic_order": "antiferromagnetic"}, "notes_on_the_results": {"notes": ["The remaining notes are on the crystal's structure and ground state.", "Without a U, the gap in r²SCAN of a compound with moments on an open d shell can be several times too narrow."]}, "run_times": {"this_property": ["Our DFT code, r²SCAN single point with density of states, 2 runs (16 atoms, 80 k-points, 720-point k-mesh for the density of states, spin-polarised): 76 to 80 s each on 16 vCPUs (AMD EPYC).", "Of these, the runs added for the analysis of the shells (methods run: r²SCAN) used 20 vCPU-minutes.", "Of these, the runs added for the analysis of the band edges (methods run: r²SCAN) used 21 vCPU-minutes.", "A calculation may also rest on runs that weren't added for it."]}}